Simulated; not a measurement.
{"formula": "YbH2", "space_group": "Pnma", "property": "Bader charges", "method": {"name": "r²SCAN, with Bader's analysis of the density", "program": "our DFT code", "known_error": "In our tests on over 100 crystals, our DFT code's and VASP's mean charges of an element differed by 0.01 e in the median, and by about 0.3 e at most, in perchlorates, where our DFT code's match a calculation with all the electrons."}, "notes": ["A Bader charge is not an oxidation state: in a salt it's usually smaller, and in an alloy it also counts how the atoms share the space.", "Our own script averages the atoms' charges, and gives any maximum of the density on a bond between two like atoms of a non-metal or metalloid to those atoms.", "The values leave out spin–orbit coupling.", "The remaining notes are on the crystal's structure and ground state.", "r²SCAN binds trivalent Yb too weakly, by about 0.6 eV for each Yb atom beyond its usual error, and divalent YbCl₂ by 0.4, in our tests against measurement.", "r²SCAN puts ytterbium's filled 4f states too high, so the real gap may be much wider than r²SCAN's.", "The ground state's two gaps alone don't show whether spin–orbit coupling has inverted the bands.", "With spin–orbit coupling a gap in r²SCAN is usually too narrow, unless the bands are inverted, so it needn't be nearer the real one than the gap without."], "values": {"mean_charges_e": {"Yb": 1.44, "H": -0.72}, "mean_basin_volumes_Å3": {"Yb": 15.6, "H": 8.6}}, "structure": {"cell": {"a": 5.734, "b": 3.471, "c": 6.61}, "sites": [["Yb", "4c", 0.2421, 0.25, 0.1133], ["H", "4c", 0.3574, 0.25, 0.43], ["H", "4c", 0.4695, 0.25, 0.8214]], "relaxed_in": "r²SCAN", "starting_structure": "a calculated one from the Materials Project"}, "ground_state": {"method": "r²SCAN", "program": "our DFT code", "energy_above_hull_meV_per_atom": 0, "magnetic_order": "none"}, "run_times": {"this_property": ["Our DFT code, r²SCAN single point with Bader charges (12 atoms, 320 k-points): 22 s on 4 vCPUs (AMD EPYC)."]}}